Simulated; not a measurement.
{"formula": "LuBiO4", "space_group": "C2/c", "property": "infrared spectrum", "method": {"name": "r²SCAN, from the harmonic vibrations at Γ and the Born charges", "program": "dft", "known_error": "In our tests of r²SCAN on 200 measured infrared and Raman lines of 41 crystals, half of the frequencies were within 1.6% and nine in ten within 7%, soft ones worst, but no intensity was compared with a measurement."}, "notes": ["By symmetry, the optical modes are 8Ag + 10Bg, seen in Raman spectra alone; and 7Au + 8Bu, seen in infrared spectra alone.", "Only a few kinds of bond are examined in naming a mode's motion, so it may also stretch others.", "The lines are at their harmonic, transverse frequencies. Stability away from Γ wasn't calculated. Intensities are areas, averaged over directions and for a mole of the formula as it's written. A relative one has the largest as 100, and is null where symmetry forbids the line. Brackets give the direction of the field that is absorbed. Only the main shares of the kinetic energy are given.", "The values leave out spin–orbit coupling."], "caution": "Some of these results are doubtful; see the notes after them.", "values": {"infrared_active_lines": 15, "strongest_line_cm-1": 371, "its_intensity_km_per_mol": 730, "total_intensity_km_per_mol": 4344, "highest_polar_longitudinal_frequency_cm-1": 639, "lines": [{"frequency_cm-1": 84, "symmetry": "Ag", "relative_intensity": null, "raman_active": true, "kinetic_energy": "Bi 51%, Lu 39%"}, {"frequency_cm-1": 98, "symmetry": "Bg", "relative_intensity": null, "raman_active": true, "kinetic_energy": "Bi 59%, Lu 38%"}, {"frequency_cm-1": 103, "symmetry": "Au (∥ b)", "relative_intensity": 3, "raman_active": false, "kinetic_energy": "Bi 45%, Lu 44%"}, {"frequency_cm-1": 113, "symmetry": "Bg", "relative_intensity": null, "raman_active": true, "kinetic_energy": "Lu 72%, Bi 27%"}, {"frequency_cm-1": 119, "symmetry": "Bu (⊥ b)", "relative_intensity": 23, "raman_active": false, "kinetic_energy": "O 51%, Bi 34%, Lu 16%"}, {"frequency_cm-1": 133, "symmetry": "Bu (⊥ b)", "relative_intensity": 41, "raman_active": false, "kinetic_energy": "O 75%, Lu 23%"}, {"frequency_cm-1": 148, "symmetry": "Bg", "relative_intensity": null, "raman_active": true, "kinetic_energy": "Lu 67%, Bi 29%"}, {"frequency_cm-1": 165, "symmetry": "Bu (⊥ b)", "relative_intensity": 16, "raman_active": false, "kinetic_energy": "Lu 54%, Bi 28%, O 17%"}, {"frequency_cm-1": 170, "symmetry": "Ag", "relative_intensity": null, "raman_active": true, "kinetic_energy": "Lu 59%, Bi 32%"}, {"frequency_cm-1": 182, "symmetry": "Bg", "relative_intensity": null, "raman_active": true, "kinetic_energy": "Bi 74%, Lu 21%"}, {"frequency_cm-1": 195, "symmetry": "Bu (⊥ b)", "relative_intensity": 58, "raman_active": false, "kinetic_energy": "O 51%, Bi 25%, Lu 25%"}, {"frequency_cm-1": 200, "symmetry": "Ag", "relative_intensity": null, "raman_active": true, "kinetic_energy": "O 96%"}, {"frequency_cm-1": 212, "symmetry": "Au (∥ b)", "relative_intensity": 57, "raman_active": false, "kinetic_energy": "O 87%"}, {"frequency_cm-1": 250, "symmetry": "Au (∥ b)", "relative_intensity": 12, "raman_active": false, "kinetic_energy": "O 98%", "motion": "stretches Bi–O"}, {"frequency_cm-1": 298, "symmetry": "Ag", "relative_intensity": null, "raman_active": true, "kinetic_energy": "O 90%"}, {"frequency_cm-1": 300, "symmetry": "Bg", "relative_intensity": null, "raman_active": true, "kinetic_energy": "O 95%"}, {"frequency_cm-1": 300, "symmetry": "Ag", "relative_intensity": null, "raman_active": true, "kinetic_energy": "O 100%"}, {"frequency_cm-1": 358, "symmetry": "Bg", "relative_intensity": null, "raman_active": true, "kinetic_energy": "O 99%"}, {"frequency_cm-1": 361, "symmetry": "Bu (⊥ b)", "relative_intensity": 70, "raman_active": false, "kinetic_energy": "O 95%"}, {"frequency_cm-1": 371, "symmetry": "Au (∥ b)", "relative_intensity": 100, "raman_active": false, "kinetic_energy": "O 93%"}, {"frequency_cm-1": 378, "symmetry": "Bu (⊥ b)", "relative_intensity": 25, "raman_active": false, "kinetic_energy": "O 98%"}, {"frequency_cm-1": 388, "symmetry": "Bg", "relative_intensity": null, "raman_active": true, "kinetic_energy": "O 98%", "motion": "stretches Bi–O"}, {"frequency_cm-1": 448, "symmetry": "Bg", "relative_intensity": null, "raman_active": true, "kinetic_energy": "O 100%"}, {"frequency_cm-1": 466, "symmetry": "Ag", "relative_intensity": null, "raman_active": true, "kinetic_energy": "O 98%"}, {"frequency_cm-1": 489, "symmetry": "Bu (⊥ b)", "relative_intensity": 96, "raman_active": false, "kinetic_energy": "O 91%", "motion": "stretches Bi–O"}, {"frequency_cm-1": 535, "symmetry": "Au (∥ b)", "relative_intensity": 0, "raman_active": false, "kinetic_energy": "O 100%"}, {"frequency_cm-1": 562, "symmetry": "Ag", "relative_intensity": null, "raman_active": true, "kinetic_energy": "O 98%", "motion": "stretches Bi–O"}, {"frequency_cm-1": 575, "symmetry": "Bu (⊥ b)", "relative_intensity": 69, "raman_active": false, "kinetic_energy": "O 94%", "motion": "stretches Bi–O"}, {"frequency_cm-1": 581, "symmetry": "Au (∥ b)", "relative_intensity": 12, "raman_active": false, "kinetic_energy": "O 99%", "motion": "stretches Bi–O"}, {"frequency_cm-1": 607, "symmetry": "Au (∥ b)", "relative_intensity": 11, "raman_active": false, "kinetic_energy": "O 99%", "motion": "stretches Bi–O"}, {"frequency_cm-1": 616, "symmetry": "Bg", "relative_intensity": null, "raman_active": true, "kinetic_energy": "O 98%", "motion": "stretches Bi–O"}, {"frequency_cm-1": 636, "symmetry": "Ag", "relative_intensity": null, "raman_active": true, "kinetic_energy": "O 98%", "motion": "stretches Bi–O"}, {"frequency_cm-1": 642, "symmetry": "Bg", "relative_intensity": null, "raman_active": true, "kinetic_energy": "O 97%", "motion": "stretches Bi–O"}]}, "structure": {"cell": {"a": 7.169, "b": 10.979, "c": 5.201, "beta": 131.8}, "sites": [["Lu", "4e", 0, 0.134, 0.25], ["Bi", "4e", 0, 0.6065, 0.25], ["O", "8f", 0.1824, 0.2807, 0.672], ["O", "8f", 0.248, 0.0279, 0.761]], "relaxed_in": "r²SCAN", "starting_structure": "a calculated one from the Open Quantum Materials Database"}, "ground_state": {"method": "r²SCAN", "program": "dft", "energy_above_hull_meV_per_atom": 0, "magnetic_order": "none"}, "notes_on_the_results": {"notes": ["The second strongest line, at 489 cm⁻¹, is 96% as strong as the strongest, so a small error could make them change places.", "The Born charges, as means over directions and each element's atoms, are 4.04 for Lu, 4.86 for Bi and −2.23 for O. A line's dipole needn't follow from the mean Born charges, since their principal values run from −2.69 to −1.60 for O.", "The remaining notes are on the crystal's structure and ground state.", "At its size, the gap in r²SCAN is typically 20 to 40% too narrow, by our tests, and can be under half the real one."]}, "run_times": {"this_property": ["r²SCAN DFPT Γ-point phonons, permittivity and Born charges with their ground state (12 atoms, 144 k-points, further k-points of its own for the field's response): 2.1 min on 16 vCPUs (AMD EPYC)."]}}